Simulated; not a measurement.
{"formula": "PbTiO3", "space_group": "P4mm", "property": "point defect", "of": {"defect": "interstitial H"}, "method": {"name": "r²SCAN supercell at one k-point, searched from several starting structures in PBEsol, corrected for its size, and set against HSE06's band edges, with the energies of the states that are stable or nearly so from a larger supercell of 125 atoms", "program": "VASP 6.6.1, with our DFT code for the band edges and the permittivity, and pydefect 0.10.1 for the correction", "known_error": "Hydrogen's levels were 0.07 eV from measured ones on average in eight semiconductors, though in wide gaps it came out deep where a shallow state is also seen; formation energies were 0.5 eV off for Schottky and Frenkel pairs, nearly all in halides, and a like calculation of neutral oxygen vacancies was 0.8 eV off; those tests had no larger supercell."}, "notes": ["Charges from +1 to −1 were calculated, in a supercell of 60 atoms whose images lie 9.7 Å apart. There, at one mean-value k-point, away from Γ, VASP relaxed 18 defect structures with PBEsol, and then, with r²SCAN, the best at each charge that the defect held. A relaxation stops, often at its first step in the second functional, once it is predicted to gain under 4 meV more in the first or 8 meV in the second, and that gain is counted. One that runs out of steps may have up to 50 meV left. The size correction (after Kumagai and Oba) uses a static permittivity of 17 to 52 by axis.", "The remaining notes are on the crystal's structure and ground state.", "The gap in r²SCAN is typically 20 to 30% too narrow, by our tests."], "caution": "The crystal's structure or ground state is in some doubt; see the notes after the results.", "values": {"host_band_gap_eV": 3.06, "stable_charges": [1, -1], "transition_levels": [{"charges": "+1/-1", "above_valence_band_eV": 2.71, "below_conduction_band_eV": 0.35}], "formation_energy_with_fermi_level_at_valence_band_top_eV": {"+1": -0.54, "-1": 4.89}, "formation_energy_with_fermi_level_in_mid_gap_eV": 0.99, "growth_for_these_energies": {"favours_the_defect": "most", "chemical_potentials_from_elements_at_0_K_eV": {"H": -0.71}, "in_equilibrium_with": ["H₂ gas at 1000 K and 1 bar"]}}, "structure": {"cell": {"a": 3.842, "c": 4.486}, "sites": [["Pb", "1a", 0, 0, 0], ["Ti", "1b", 0.5, 0.5, 0.4515], ["O", "1b", 0.5, 0.5, 0.8397], ["O", "2c", 0.5, 0, 0.3486]], "relaxed_in": "r²SCAN", "starting_structure": "a measured one from the Crystallography Open Database"}, "ground_state": {"method": "r²SCAN", "program": "our DFT code", "energy_above_hull_meV_per_atom": 0, "magnetic_order": "none"}, "notes_on_the_results": {"notes": ["Aligned by the mean electrostatic potential, HSE06's valence-band top lies 0.37 eV below r²SCAN's, and its conduction-band bottom 0.55 eV above r²SCAN's, whose gap is 2.14 eV with the supercell's settings. These values leave out spin–orbit coupling, which narrows the ground state's gap by 0.02 eV. Unless it is said below, a deep level stays put while those edges move, so its depth changes by that edge's shift.", "With r²SCAN, VASP also relaxed the states that are stable or nearly so in a larger supercell, of 125 atoms whose images lie 12.4 Å apart, and corrected them likewise. That changed their energies by −0.01 eV at +1, −0.03 eV at 0, −0.09 eV at 0 with the electron trapped and −0.04 eV at −1. The results include those changes, while the structures, the relaxation that follows a capture and any other state's energy are the first cell's. Counting from the valence-band top, the first cell alone gave (+1/−1) at 2.73 eV.", "The level (+1/−1) takes more than one electron at once (negative U), and there the charge 0 lies 0.19 eV higher with its electron self-trapped (and its self-interaction taken out).", "At a charge of +1, it has 1 O at 0.98 Å. At a charge of −1, it has 1 Ti at 1.67 Å and 1 Pb at 1.99 Å.", "The following capture's numbers are only for information, and aren't settled, since one of its two states is never stable. At a charge of 0 the defect can capture a hole from the valence-band top, which frees 2.91 eV. The atoms then move, by 1.9 amu^½ Å in mass-weighted distance, and give 0.79 eV to phonons, so the emission peaks at 2.11 eV. Of that relaxation, 0.26 eV is the correction for the cell's size, mostly for the ions' polarisation beyond it. The motion and its forces are only those within the cell. By the forces that set off that motion, the phonons' mean energy is 89 meV, and so the Huang–Rhys factor is 8.9. That makes the band 0.63 eV wide at half its height in the cold, and 0.65 eV at 300 K. The two states' parabolas cross 1.4 eV up, which is the classical barrier to capture without light. Any error in HSE06's gap passes into these energies. This capture is at the level (+1/0), 2.91 eV above the valence-band top and 0.15 eV below the conduction-band bottom. That isn't among the levels above, since the state at a charge of 0 misses being stable by 0.19 eV where it comes nearest. In that state the electron traps itself. 62% of its orbital is on one Ti, with 13% in all on two more Ti nearby. The first Ti's 6 bonds to O, of 1.76 to 2.70 Å, change by between −0.04 and +0.11 Å.", "With the Fermi level at the valence-band top, the formation energy is 2.37 eV at a charge of 0. By these runs that charge is never stable.", "H₂ is taken as no richer than at 1000 K and 1 bar, and all else is at 0 K. Steam and hydrogen's other gaseous compounds are counted only as solids at 0 K, so in a crystal that hydrogen reduces easily the true formation energy is higher. With the Fermi level less than 0.54 eV above the valence-band top its energy is below zero, so it would form until it had pushed the Fermi level back.", "The level (+1/−1) lies inside r²SCAN's own conduction band, and would leave the gap if it moved with that edge to HSE06's. Only its likeliest places were calculated, so a lower one may have been missed. Only the nearest neighbours are listed, so longer bonds may be left out. In such a compound of Pb and Ti, HSE06's gap may be too wide as well as too narrow, and the levels' depths err with it. The edges' error also passes into the formation energies of charged states, and of those with a shallow or localised carrier.", "The remaining notes are on the crystal's structure and ground state.", "Its cell's c ends 8% longer than in the measured structure from which it began, which is beyond the usual error."]}, "run_times": {"this_property": ["Our DFT code, r²SCAN single point, 2 runs (5 atoms): 3 s (150 k-points) and 5 s (588 k-points) on 4 vCPUs (AMD EPYC).", "Our DFT code, HSE06 single point with band energies (5 atoms, 180 k-points, bands at 2 k-points): 19 s on 16 vCPUs (AMD EPYC).", "Our DFT code, r²SCAN single point with band energies (5 atoms, 256 k-points, bands at 4 k-points): 7 s on 4 vCPUs (Intel Xeon).", "Our DFT code, r²SCAN DFPT Γ-point phonons, permittivity and Born charges with their ground state (5 atoms, 150 k-points, further k-points of its own for the field's response): 19 s on 4 vCPUs (Intel Xeon 6975P-C).", "pydefect, finite-size charge corrections, 24 runs: 2 to 4 s each on 4 vCPUs (AMD EPYC), summing to 53 s.", "Its runs, timed or not, include those on the perfect crystal, and any on an element, but not those behind its hull of competing phases."]}}